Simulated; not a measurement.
{"formula": "KSmF4", "space_group": "Pnma", "property": "orbital make-up of the electronic states", "method": {"name": "r²SCAN, with Löwdin's projections of the states", "program": "our DFT code", "known_error": "In our tests on 61 crystals, our DFT code and VASP agreed within 0.05 eV on a centre and 1 point on a share nine times in ten, but another choice of orbitals often changes a share by 10 to 60% of itself, and typically moves a centre by 0.1 eV, or by 0.3 for an early metal's d and 0.7 for a metal's p."}, "notes": ["Our DFT code projects the states on free atoms' orbitals, made orthogonal by Löwdin's method, and our own script averages over energy, so counts and shares are approximate.", "A shell's centre is the mean energy of the middle 80% of its filled states, over all its element's atoms, and its marks are the means around their 10% and 90% points. Its count includes its share of the bonds, so a formally empty shell has one too.", "What a shell has below the lowest energy that is counted, as in the 2s bands of N, O and F, is left out, so its count can be short.", "Energies are from the valence-band top, and states are counted down to −12 eV, or −17 for K 3p. A shell may have gaps between its marks, so its centre is a mean and needn't be a level. Weight in a distant band can pull a mark far out, and the centre too.", "The shares of the highest filled and the lowest empty state are means over any states that are degenerate with them. Those within 0.3 eV can differ, since a flatter band nearby can outweigh that state.", "The d shell of Sm is wide enough to take in part of the neighbours' states, so its weight in the filled states can be too high.", "The remaining notes are on the crystal's structure and ground state.", "Sm is calculated as trivalent, with its 4f electrons held in the core, so their moment and levels are left out. Its PAW file is pslibrary's, regenerated with an added f projector that was set by agreement with VASP.", "Sm's empty 4f level may really lie below the conduction band, and narrow the gap.", "The gap in r²SCAN is usually too narrow, unless a real 4f level lies inside it."], "caution": "Some of these results are doubtful; see the notes after them.", "values": {"filled_shells": {"K 3p": {"electrons_per_atom": 6.0, "centre_eV": -9.16, "lower_mark_eV": -9.4, "upper_mark_eV": -9.0}, "Sm 5d": {"electrons_per_atom": 1.0, "centre_eV": -2.16, "lower_mark_eV": -3.0, "upper_mark_eV": -1.0}, "F 2p": {"electrons_per_atom": 5.6, "centre_eV": -1.21, "lower_mark_eV": -2.6, "upper_mark_eV": -0.2}}, "shares_within_0.3_eV_of_the_valence_band_top_percent": {"F 2p": 98, "the rest": 1}, "shares_within_0.3_eV_of_the_conduction_band_bottom_percent": {"Sm 5d": 51, "F 2p": 6, "the rest": 42}, "shares_of_the_highest_filled_state_percent": {"F 2p": 99, "the rest": 1}, "shares_of_the_lowest_empty_state_percent": {"Sm 5d": 6, "F 2p": 1, "the rest": 93}}, "structure": {"cell": {"a": 6.154, "b": 3.673, "c": 15.447}, "sites": [["K", "4c", 0.2226, 0.25, 0.2024], ["Sm", "4c", 0.2514, 0.25, 0.9401], ["F", "4c", 0.0045, 0.25, 0.058], ["F", "4c", 0.0913, 0.25, 0.8082], ["F", "4c", 0.1045, 0.25, 0.3669], ["F", "4c", 0.1357, 0.25, 0.5367]], "relaxed_in": "r²SCAN", "starting_structure": "a measured one from the Crystallography Open Database"}, "ground_state": {"method": "r²SCAN", "program": "our DFT code", "energy_above_hull_meV_per_atom": 0, "magnetic_order_without_4f_moments": "none"}, "notes_on_the_results": {"notes": ["The highest energy at which K 3p holds most of the states is −8.88 eV, and the next band begins 5.75 eV above that.", "The rest of the states lies in shells that aren't named, such as most elements' outer s, or in no orbital, as between the atoms. At the conduction-band bottom it is so large that the named shells are a poor description. Most metals' empty p shells aren't projected on, so their neighbours' counts and shares take in part of that weight.", "The remaining notes are on the crystal's structure and ground state.", "Learned potentials relaxed some other structures of this formula and put them higher, and DFT didn't calculate them, so one may still be lower."]}, "run_times": {"this_property": ["Our DFT code, r²SCAN single point with density of states (24 atoms, 84 k-points, 540-point k-mesh for the density of states): 37 s on 16 vCPUs (AMD EPYC)."]}}